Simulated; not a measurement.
{"formula": "Ba3Pt", "space_group": "Cmcm", "property": "electric field gradients and quadrupole couplings", "method": {"name": "r²SCAN+rVV10", "program": "dft", "known_error": "These runs use's own PAW data, which differ from the ground state's."}, "notes": ["The gradients are for atoms at rest. Vzz is the tensor's principal value of largest size. A coupling is the size of eQVzz/h, for the isotope's tabulated quadrupole moment Q (Stone, IAEA, INDC(NDS)-0833, 2021). A site's number counts its element's sites in the structure's order.", "Spin–orbit coupling is left out, which can move the gradients at and beside Pt. In our tests it moved some heavy elements' by next to nothing, and Bi's in Bi₂Se₃ by over half.", "We haven't compared a gradient at Pt with measurement, so the known error doesn't cover it."], "caution": "Some of these results are doubtful; see the notes after them.", "structure": {"cell": {"a": 4.375, "b": 14.786, "c": 10.746}, "sites": [["Ba", "4c", 0, 0.093, 0.25], ["Ba", "8f", 0, 0.3497, 0.075], ["Pt", "4c", 0, 0.7404, 0.25]], "relaxed_in": "r²SCAN+rVV10", "starting_structure": "a calculated one from the Open Quantum Materials Database"}, "values": {"sites": {"Ba1": {"Vzz_1e21_V_per_m2": 6.28, "asymmetry": 0.11, "isotope": "137Ba", "quadrupole_coupling_size_MHz": 35.8, "highest_NQR_line_MHz": 17.9}, "Ba2": {"Vzz_1e21_V_per_m2": 5.28, "asymmetry": 0.13, "isotope": "137Ba", "quadrupole_coupling_size_MHz": 30.1, "highest_NQR_line_MHz": 15.1}, "Pt": {"Vzz_1e21_V_per_m2": -24.1, "asymmetry": 0.41, "Vzz_axis": "along c"}}}, "ground_state": {"method": "r²SCAN+rVV10", "program": "dft", "energy_above_hull_meV_per_atom": 63, "magnetic_order": null}, "notes_on_the_results": {"notes": ["By Löwdin's projections in the DFT code, Pt's d orbitals hold 9.16 electrons, and dxy + dx²−y² − (dxz + dyz)/2 − dz² is −0.01, with z along the axis of Vzz. These counts move charge from anions to cations, so they compare only between sites with like neighbours, and to about 0.03 electron. A positive imbalance makes Vzz more positive, but uneven p orbitals, which aren't counted, often outweigh it.", "The gradient at Pt is what is left of large parts that cancel.", "At Ba1 and Ba2, a coarser mesh of k-points may change the gradient by up to a quarter, or by 0.04 × 10²¹ V/m² where it is small.", "The remaining notes are on the crystal's structure and ground state.", "The crystal lies 63 meV per atom above another structure of this formula, one from our own calculations in space group R-3."]}, "run_times": {"this_property": ["r²SCAN+rVV10 single point with electric field gradients (8 atoms, 1,176 k-points): 4.0 min on 4 vCPUs (Intel Xeon).", "r²SCAN+rVV10 single point with electric field gradients on a coarser k-mesh as a check (8 atoms, 600 k-points): 2.9 min on 4 vCPUs (Intel Xeon).", "r²SCAN+rVV10 single point (8 atoms, 288 k-points): 9 s on 16 vCPUs (AMD EPYC).", "Together these used 30 vCPU-minutes."]}}